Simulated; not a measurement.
{"formula": "K6LiFe24S26Cl", "space_group": "Pmm2", "property": "relaxed structure and formation energy", "method": {"name": "r²SCAN", "program": "dft", "known_error": "On compounds other than oxides and halides in our tests, it missed measured formation enthalpies by 0.06 eV per atom and volumes by 1.6% on average. Its competing phases and elements may have used any of our builds. Put on one zero, their energies agreed within 0.13 meV per atom in nine of ten, but about one magnetic run in fifty ended in another state."}, "notes": ["The hull is built from a list of measured and predicted phases of these elements, in the same method. Most of those were relaxed by a learned potential and then loosely by DFT, which in a few left the potential's cell as it was.", "In our tests the cohesive energies of 22 transition metals missed by 0.4 eV per atom on average, and a compound carries its elements' errors in proportion.", "A label such as K1 counts that element's sites, in the structure's order.", "r²SCAN can choose the wrong magnetic order, or give one to a crystal that really has none."], "caution": "Some of these results are doubtful; see the notes after them.", "values": {"formation_energy_eV_per_atom": -0.805, "energy_above_hull_meV_per_atom": 0, "cohesive_energy_eV_per_atom": 4.2, "band_gap_eV": 0.11, "gap_is_direct": false, "least_direct_gap_eV": 0.17, "density_g_per_cm3": 3.55, "volume_Å3_per_atom": 19.79, "magnetic_order": "ferrimagnetic", "kind_of_order_is_decided_in_this_method": true, "net_moment_μB_per_formula_unit": 0.0, "dimensions_of_bonding": 3, "is_polar": false, "nearest_neighbours_Å": {"Fe–S": 2.28, "Li–S": 2.49, "K–Cl": 3.1}, "neighbours": {"K1, K2, K3 and K4": "1 Cl at 3.10 to 3.16 Å and 8 S at 3.23 to 3.59 Å", "Li": "6 S at 2.49 to 2.62 Å [LiS₆ octahedron]", "Fe1, Fe2, Fe3, Fe4, Fe5 and Fe6": "4 S at 2.28 to 2.36 Å and 3 Fe at 2.59 to 2.86 Å [FeS₄ tetrahedron, angles 103 to 118°]", "S1, S2, S3 and S4": "4 Fe at 2.34 to 2.36 Å and 2 K at 3.23 to 3.25 Å", "S5 and S6": "4 Fe at 2.33 to 2.35 Å and 1 Li at 2.49 to 2.51 Å", "S7, S9, S10 and S12": "4 Fe at 2.30 to 2.31 Å and 2 K at 3.32 to 3.42 Å", "S8 and S11": "4 Fe at 2.30 to 2.31 Å and 1 Li at 2.60 to 2.62 Å", "S13 and S14": "3 Fe at 2.28 to 2.34 Å and 3 K at 3.50 to 3.59 Å", "Cl": "6 K (4 at 3.10, 1 at 3.15 and 1 at 3.16 Å)"}, "lowest_mixture_of_other_formulas": [{"formula": "KFe2S3", "space_group": "Cmcm", "share_of_atoms": 0.621, "formation_energy_eV_per_atom": -0.91, "structure_is_from": "the Materials Project"}, {"formula": "FeS", "space_group": "P4/nmm", "share_of_atoms": 0.276, "formation_energy_eV_per_atom": -0.55, "structure_is_from": "the Materials Project"}, {"formula": "Fe", "share_of_atoms": 0.069}, {"formula": "LiCl", "space_group": "Fm-3m", "share_of_atoms": 0.035, "formation_energy_eV_per_atom": -2.071, "structure_is_from": "the Materials Project"}], "energy_above_that_mixture_meV_per_atom": -17}, "structure": {"cell": {"a": 10.343, "b": 10.375, "c": 10.696}, "sites": [["K", "1a", 0, 0, 0], ["K", "1a", 0, 0, 0.4104], ["K", "2e", 0.3001, 0, 0.7042], ["K", "2g", 0, 0.2984, 0.7058], ["Li", "1d", 0.5, 0.5, 0.2039], ["Fe", "4i", 0.1259, 0.3731, 0.0717], ["Fe", "4i", 0.1257, 0.3736, 0.3395], ["Fe", "4i", 0.3737, 0.1253, 0.0753], ["Fe", "4i", 0.3741, 0.1249, 0.3366], ["Fe", "4i", 0.3744, 0.3748, 0.8372], ["Fe", "4i", 0.3746, 0.3746, 0.5747], ["S", "1b", 0, 0.5, 0.4758], ["S", "1b", 0, 0.5, 0.9361], ["S", "1c", 0.5, 0, 0.4718], ["S", "1c", 0.5, 0, 0.9382], ["S", "1d", 0.5, 0.5, 0.4384], ["S", "1d", 0.5, 0.5, 0.9715], ["S", "2e", 0.2483, 0, 0.2067], ["S", "2f", 0.2464, 0.5, 0.2055], ["S", "2f", 0.2509, 0.5, 0.7067], ["S", "2g", 0, 0.252, 0.2058], ["S", "2h", 0.5, 0.2494, 0.2064], ["S", "2h", 0.5, 0.2506, 0.7065], ["S", "4i", 0.2346, 0.2353, 0.9427], ["S", "4i", 0.2352, 0.2372, 0.469], ["Cl", "1a", 0, 0, 0.7047]], "relaxed_in": "r²SCAN", "before_relaxation": {"source": "a measured one from the Crystallography Open Database", "space_group": "Pm-3m", "cell": {"a": 10.358}, "sites": [["K", "6e", 0.296, 0, 0], ["Li", "1b", 0.5, 0.5, 0.5], ["Fe", "24m", 0.3683, 0.3683, 0.131], ["S", "6f", 0.251, 0.5, 0.5], ["S", "8g", 0.226, 0.226, 0.226], ["S", "12h", 0.247, 0.5, 0], ["Cl", "1a", 0, 0, 0]]}}, "measured": ["Measured at an unlisted temperature, in space group Pm-3m: a = 10.358 Å (Tani, American Mineralogist 62, 819, 1977; COD 9000578). The relaxed volume is 3.3% larger. The relaxed crystal is less symmetric than the measured one: its cell's shape differs by strains of up to 2.1%, and its atoms are displaced by up to 0.19 Å."], "notes_on_the_results": {"notes": ["DFT reaches this structure both by itself and after a learned potential has taken the relaxation's first steps. No distortion of lower symmetry was looked for, except any that an order of spins or orbitals brings, so the crystal may be unstable against one.", "The crystal's structure is within 0.1 Å of space group P4/mmm.", "The crystal's relaxation began in space group Pm-3m with 58 atoms in the primitive cell, and didn't keep that symmetry.", "Through its 6 S, Li shares corners with 24 Fe. Through its 4 S, each Fe shares edges with 3 Fe, and corners with 1 Li and 5 Fe (Fe–S–Fe 102 to 115°). That count leaves out K and Cl.", "The formation energy is relative to bcc K, bcc Li, ferromagnetic bcc Fe, orthorhombic S₈ and Cl₂ molecules.", "Another structure of this formula, in space group Pmmm, lies 2 meV per atom above the crystal, which counts as a tie, and has nearly the same volume.", "Its opposed Fe moments are equal, as in an antiferromagnet, and it counts as ferrimagnetic only because no symmetry relates their sites.", "The band gap is indirect, from the zone-boundary point k = (0.5, 0, 0.5) to the zone-boundary point k = (0.5, 0.5, 0). Both edges of the gap belong to the spin of the negative moments. The least direct gap within one spin lies at the zone-boundary point k = (0.5, 0.5, 0). Here k is in the reciprocal axes of the conventional cell.", "Without a U, the gap in r²SCAN of a compound with moments on an open d shell can be several times too narrow."]}, "run_times": {"relaxation_and_ground_state": ["The learned potential PET-OMat, first guess at the structure, which DFT may not use (58 atoms): 13 s on 4 vCPUs (AMD EPYC).", "r²SCAN single point, 85 runs: from 26 s (58 atoms, 3×3×3 k-mesh, spin-polarised) to 18 min (58 atoms, 54 k-points, spin-polarised, light settings) on 16 vCPUs, summing to 7.6 h.", "r²SCAN relaxation, 10 runs (58 atoms): from 27 s (32 k-points, 9 steps) to 10 min (32 k-points, spin-polarised, 9 steps) on 16 vCPUs (Intel Xeon), summing to 46 min.", "r²SCAN single point, 5 runs (58 atoms, 54 k-points, spin-polarised, light settings): 4.3 to 17 min each on 16 vCPUs (Intel Xeon), summing to 46 min.", "r²SCAN single point with band energies, 2 runs (58 atoms, 36 k-points, spin-polarised): 4.5 min (bands at 26 k-points) and 7.1 min (bands at 44 k-points) on 16 vCPUs (Intel Xeon).", "Together these used 150 vCPU-hours."]}}